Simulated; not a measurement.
{"material": "amorphous Ta₈₄Al₁₆ oxide", "family": "optical oxide films and glasses", "design": {"base": "Ta", "second": "Al", "second_percent": 16, "third": null, "third_percent": 0, "fourth": null, "fourth_percent": 0}, "nominal_atomic_percent": {"Al": 4.79, "O": 70.06, "Ta": 25.15}, "method": "One cell of this glass, which learned potentials quenched from the melt and DFT then relaxed. One cell's values scatter about the glass's. Springs kept the hot anions from pairing. So fast a quench leaves more disorder than a real glass has, and the composition may really crystallise or unmix. VASP then calculated the cells in r²SCAN+rVV10 at one k-point, without spin. A cell counts as relaxed if no force is over 0.15 eV/Å. A learned potential proposes how the ions follow a strain or a field, and directions in which it slides are pinned. That can leave one cell's modulus a fifth too high. The moduli are Voigt's averages, an upper bound. Neighbours are counted within 1.32 times the cation's usual distance to its three nearest anions, and their means are over the cations. The mean bond length averages each kind of bond's median. The formation energy is from the elements' crystals and molecules, whose runs had their own cutoff and k-meshes, with no correction. The electrons' responses are plain r²SCAN's. The spectrum is of independent electrons on a finer mesh, with the empty bands raised by HSE06's shift. Tauc's line is fitted where α is 30,000 to 200,000 per cm, and no gap is given where it ends well below the cells' lowest transitions. The index is at 633 nm, from ε∞ in a finite field, with that spectrum's dispersion.", "check_against_measurements": {"summary": "Against measurements on dense films and bulk glasses of oxides and oxynitrides, this method's mean error, and its root-mean-square error in a change, were: density 1% low and 5% (45 cases); Young's modulus 18% low and 21% (29 cases); index 1% high and 3% (34 cases); dielectric constant κ 3% low and 37% (76 cases); Tauc gap 13% low and 23% (31 cases, and 1 with no value). Over amorphous materials of all sorts, they were 1% high and 2% for 50 bond lengths, and 1% high and 13% for 53 coordination numbers. No formation energy or thermal conductivity was compared.", "properties": {"density": {"bar": "met", "least_change_taken_as_resolved": "12%"}, "Young's modulus": {"bar": "missed, with an error in a change of 21% (23% among films), against a bar of 11% and 64% for predicting no change", "least_change_taken_as_resolved": "26%"}, "refractive index": {"bar": "missed, with an error in a change of 4.1% among films, against a bar of 3.5% and 19% for predicting no change", "least_change_taken_as_resolved": "7%"}, "dielectric constant κ": {"bar": "missed, with an error in a change of 37% (45% among films), against a bar of 15% and 90% for predicting no change", "least_change_taken_as_resolved": "57%"}, "Tauc gap": {"bar": "missed, with an error in a change of 23%, against a bar of 9% and 39% for predicting no change", "least_change_taken_as_resolved": "26%"}, "mean bond length": {"bar": "missed, with an error in a change of 2.7% among films, against a bar of 2% and 22% for predicting no change", "least_change_taken_as_resolved": "4%"}, "mean coordination number": {"bar": "missed, with an error in a change of 13% (15% among films), against a bar of 10% and 69% for predicting no change", "least_change_taken_as_resolved": "17%"}}}, "atoms_in_the_cell": {"Al": 5, "O": 70, "Ta": 25}, "density_g_per_cm3": 6.967, "youngs_modulus_gpa": 88.322, "mean_coordination": 5.467, "mean_bond_length_angstrom": 1.932, "formation_energy_ev_per_atom": -3.043, "bulk_modulus_gpa": 51.693, "shear_modulus_gpa": 36.339, "failures": [], "structure_from_the_learned_potential": {"cubic_cell_side_angstrom": 11.177, "positions_angstrom": {"Al": [[2.849, 4.435, 3.772], [4.12, 1.62, 4.87], [10.842, 2.054, 7.149], [1.877, 10.727, 10.104], [3.913, 7.551, 3.565]], "O": [[9.609, 1.021, 3.751], [7.586, 10.575, 4.258], [8.115, 7.547, 4.405], [4.392, 6.195, 0.822], [5.641, 7.43, 3.034], [6.32, 4.061, 0.879], [5.763, 1.345, 4.379], [2.889, 0.134, 1.364], [5.954, 4.929, 3.451], [10.037, 3.182, 2.508], [0.405, 0.002, 2.78], [6.765, 0.29, 11.037], [3.459, 7.21, 7.787], [0.711, 7.077, 5.004], [8.316, 4.326, 8.354], [8.189, 3.418, 4.159], [1.733, 1.306, 10.514], [2.639, 5.022, 5.688], [9.424, 11.062, 1.209], [5.07, 9.457, 7.762], [7.948, 1.616, 6.102], [1.32, 5.753, 7.868], [6.138, 3.405, 7.126], [7.942, 5.976, 2.279], [5.816, 8.719, 5.369], [11.11, 0.541, 6.194], [2.378, 3.741, 10.816], [1.244, 6.432, 1.144], [4.009, 3.374, 4.687], [7.443, 2.614, 10.002], [0.652, 9.996, 0.077], [6.629, 7.188, 7.812], [1.033, 2.115, 1.744], [8.317, 8.882, 10.577], [3.532, 7.609, 5.348], [9.796, 5.668, 4.238], [10.454, 3.176, 5.858], [9.471, 2.115, 8.332], [5.059, 5.744, 6.355], [7.3, 1.681, 2.164], [4.143, 1.681, 6.636], [10.006, 9.059, 3.621], [1.121, 2.735, 7.9], [4.645, 1.998, 0.478], [3.021, 3.775, 2.014], [9.903, 2.194, 0.106], [2.962, 0.776, 3.978], [1.488, 8.775, 2.326], [9.566, 6.94, 6.692], [3.498, 4.045, 8.148], [3.572, 0.177, 9.357], [8.963, 4.967, 11.113], [1.246, 8.283, 7.404], [10.421, 9.323, 6.018], [7.036, 9.366, 1.968], [1.294, 10.045, 4.749], [3.853, 9.292, 3.275], [9.863, 7.778, 1.178], [8.954, 6.783, 9.275], [7.569, 5.439, 5.944], [6.828, 6.823, 0.172], [0.341, 7.558, 10.149], [0.877, 10.748, 8.594], [2.909, 10.577, 6.777], [2.572, 5.972, 10.093], [11.057, 4.236, 9.626], [2.643, 9.013, 9.98], [6.266, 0.882, 8.182], [3.124, 6.055, 3.066], [1.115, 4.087, 3.876]], "Ta": [[8.662, 6.903, 11.112], [1.937, 7.529, 9.201], [6.476, 2.152, 0.504], [4.456, 0.106, 7.819], [7.564, 1.358, 4.177], [10.527, 3.917, 4.18], [2.723, 5.373, 0.885], [10.083, 7.675, 5.016], [2.419, 10.435, 2.985], [10.657, 10.653, 4.413], [4.43, 4.041, 6.543], [2.078, 6.688, 6.259], [1.106, 10.165, 6.889], [8.175, 6.105, 7.659], [9.401, 3.49, 10.029], [1.713, 4.149, 8.953], [10.463, 1.464, 1.841], [7.466, 2.27, 7.825], [2.645, 1.988, 0.753], [6.87, 8.805, 3.827], [7.915, 10.212, 0.578], [7.688, 5.21, 4.087], [6.092, 5.761, 1.635], [0.466, 8.31, 0.82], [5.069, 7.775, 6.88]]}}, "structure_relaxed_by_dft": {"cubic_cell_side_angstrom": 11.126, "positions_angstrom": {"Al": [[2.822, 4.416, 3.762], [4.107, 1.617, 4.84], [10.814, 2.072, 7.101], [1.874, 10.695, 10.148], [3.86, 7.551, 3.544]], "O": [[9.611, 1.062, 3.747], [7.577, 10.539, 4.185], [8.058, 7.534, 4.339], [4.326, 6.242, 0.764], [5.583, 7.362, 3.031], [6.232, 4.054, 0.855], [5.754, 1.342, 4.371], [2.85, 0.063, 1.267], [5.927, 4.879, 3.41], [9.967, 3.174, 2.412], [0.425, 11.094, 2.747], [6.748, 0.291, 10.95], [3.418, 7.188, 7.776], [0.71, 7.039, 4.972], [8.309, 4.274, 8.281], [8.176, 3.433, 4.13], [1.667, 1.341, 10.48], [2.611, 4.974, 5.646], [9.342, 10.977, 1.278], [5.049, 9.418, 7.777], [7.952, 1.605, 6.055], [1.299, 5.714, 7.833], [6.13, 3.395, 7.052], [7.887, 5.995, 2.193], [5.81, 8.69, 5.388], [11.085, 0.556, 6.178], [2.421, 3.713, 10.778], [1.172, 6.356, 1.148], [4.007, 3.365, 4.64], [7.414, 2.611, 9.936], [0.6, 9.962, 0.137], [6.584, 7.13, 7.834], [1.052, 2.109, 1.795], [8.323, 8.791, 10.549], [3.505, 7.588, 5.328], [9.754, 5.669, 4.181], [10.426, 3.196, 5.819], [9.462, 2.083, 8.29], [5.032, 5.746, 6.295], [7.289, 1.703, 2.14], [4.106, 1.679, 6.604], [9.999, 9.017, 3.59], [1.155, 2.711, 7.85], [4.625, 1.947, 0.487], [3.039, 3.747, 2.008], [9.883, 2.107, 0.056], [2.97, 0.834, 3.864], [1.607, 8.672, 2.314], [9.523, 6.955, 6.674], [3.528, 4.052, 8.129], [3.547, 0.176, 9.366], [8.911, 4.881, 11.092], [1.21, 8.228, 7.385], [10.4, 9.297, 5.978], [6.923, 9.305, 1.925], [1.341, 10.018, 4.725], [3.943, 9.31, 3.301], [9.807, 7.726, 1.267], [8.905, 6.676, 9.286], [7.54, 5.45, 5.897], [6.751, 6.782, 0.116], [0.281, 7.536, 10.136], [0.881, 10.669, 8.616], [2.897, 10.515, 6.773], [2.505, 5.928, 10.048], [11.04, 4.206, 9.609], [2.604, 8.948, 10.036], [6.235, 0.893, 8.14], [3.105, 6.032, 3.035], [1.082, 4.096, 3.805]], "Ta": [[8.606, 6.824, 0.021], [1.886, 7.508, 9.179], [6.45, 2.15, 0.48], [4.431, 0.109, 7.82], [7.555, 1.384, 4.139], [10.441, 3.89, 4.115], [2.692, 5.35, 0.895], [10.027, 7.632, 4.968], [2.439, 10.383, 2.954], [10.645, 10.616, 4.394], [4.416, 4.028, 6.496], [2.061, 6.647, 6.24], [1.083, 10.126, 6.898], [8.152, 6.088, 7.646], [9.377, 3.447, 9.964], [1.733, 4.12, 8.921], [10.424, 1.441, 1.803], [7.457, 2.27, 7.771], [2.639, 1.978, 0.768], [6.783, 8.797, 3.791], [7.864, 10.141, 0.563], [7.64, 5.241, 4.042], [5.999, 5.763, 1.6], [0.449, 8.259, 0.858], [5.046, 7.736, 6.874]]}}, "run_times": ["melt and quench on the learned potential PET-MAD-S 1.6 (with VASP's single points, to correct its pressure), 5 runs (100 to 101 atoms): 7,829 to 11,068 s each on 4 vCPUs (AMD EPYC).", "r²SCAN+rVV10 relaxation in VASP, 6 runs (100 to 101 atoms): 412 to 1,042 s each on 16 vCPUs (AMD EPYC, Intel Xeon).", "r²SCAN response to a field in VASP, 4 runs (100 to 101 atoms): 1,281 to 2,159 s each on 16 vCPUs (AMD EPYC, Intel Xeon).", "r²SCAN+rVV10 force constants in VASP, 4 runs (100 to 101 atoms): 504 to 894 s each on 16 vCPUs (AMD EPYC, Intel Xeon).", "r²SCAN+rVV10 elastic constants in VASP, 6 runs (100 to 101 atoms): 626 to 2,433 s each on 16 vCPUs (AMD EPYC, Intel Xeon).", "HSE06 levels in VASP, 4 runs (100 to 101 atoms): 233 to 467 s each on 16 vCPUs (AMD EPYC).", "r²SCAN optical spectrum in VASP, 4 runs (100 to 101 atoms): 417 to 936 s each on 16 vCPUs (AMD EPYC).", "melt and quench on the learned potential PET-MAD-S 1.6 (100 atoms): 6,715 s on 4 vCPUs (AMD EPYC).", "r²SCAN response to a field in VASP (again, by damped steps, as the Born charges had missed their sum rule) (100 atoms): 4,142 s on 16 vCPUs (AMD EPYC)."]}